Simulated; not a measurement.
{"formula": "Zn2SiF8", "space_group": "C2/m", "property": "band gap", "method": {"name": "HSE06, without phonons or spin–orbit coupling, but for the values that name the coupling", "program": "dft"}, "notes": ["HSE06's band edges were sought on its k-mesh, at points where the ground state's bands lie at or near their edges, and where its own levels pointed to a narrower gap. So a place that symmetry doesn't fix is usually taken from those bands, and is only rough.", "Coordinates of k are in the reciprocal axes of the conventional cell."], "values": {"band_gap_eV": 7.23, "gap_type": "indirect", "valence_top_at": "near k = (0.54, 0.19, 0.43)", "conduction_bottom_at": "Γ", "least_direct_gap_eV": 7.85, "least_direct_gap_at": "Γ", "band_gap_with_spin_orbit_eV": 7.23}, "structure": {"cell": {"a": 8.72, "b": 6.461, "c": 4.208, "beta": 90.17}, "sites": [["Zn", "4i", 0.3746, 0, 0.7529], ["Si", "2a", 0, 0, 0], ["F", "4i", 0.15, 0, 0.7436], ["F", "4i", 0.3957, 0, 0.2603], ["F", "8j", 0.0919, 0.1847, 0.2121]], "relaxed_in": "r²SCAN", "starting_structure": "a calculated one from the Alexandria database"}, "ground_state": {"method": "r²SCAN", "program": "dft", "energy_above_hull_meV_per_atom": 65, "band_gap_eV": 5.48, "magnetic_order": "none"}, "notes_on_the_results": {"notes": ["Spin–orbit coupling doesn't change the gap in r²SCAN on this structure, and so is taken not to change HSE06's."], "on_the_method": {"known_error": "In our tests on 19 halides to which it gave over 6 eV, HSE06 was 2 eV narrower than the measured gap on average."}}, "run_times": {"this_property": ["HSE06 single point with band energies (11 atoms, 50 k-points, bands at 4 k-points): 7 s on 16 vCPUs (AMD EPYC).", "r²SCAN+SOC single point with band energies (11 atoms, 90 k-points, with a search for the band edges over many further k-points): 7 s on 16 vCPUs (AMD EPYC).", "Together these used 3.7 vCPU-minutes.", "Of these, the runs added for a study of the band edges with spin–orbit coupling (methods run: r²SCAN+SOC) used 1.9 vCPU-minutes.", "A calculation may also rest on runs that weren't added for it."]}}